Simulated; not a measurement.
{"formula": "Zr3Fe2Si3", "space_group": "Cmcm", "property": "phonon spectrum", "method": {"name": "harmonic phonons by finite displacements in r²SCAN", "program": "The DFT code for the forces and phonopy 4.13 for the interpolation, with our own scripts for the force constants and sums", "known_error": "In our tests on crystals that r²SCAN makes magnetic metals, the highest optical frequency at Γ, without any longitudinal shift, was typically 4% from the measured one and at worst 19% (12 crystals), but it gave a stable ferromagnet (hcp Co) a large imaginary mode in two programs."}, "notes": ["The force constants are from frozen waves at 12 distinct wavevectors, on a superlattice that is at least 10 Å across.", "The k-mesh stands for a supercell 36 Å across, and not the 48 or more that we aim at in a metal, to keep within our limits on one calculation's memory and time.", "Its magnetic state has less symmetry than its space group, as has any distortion that comes with it, which can split modes, and where it makes two kinds of one named point, the softer is listed.", "The electrons are smeared by 0.15 eV, which weakens any anomaly that comes from the Fermi surface.", "The sums over the modes are given whether or not the crystal survives to each temperature, and leave out anharmonicity, thermal expansion, the electrons' part and the spins' part.", "The k-points can move a metal's low modes far: in our tests a denser mesh raised one by half in one metal, and made a large imaginary one real in another.", "An instability that the Fermi surface causes between the calculated wavevectors could be missed, as could a weak one to a uniform strain.", "The Debye temperature is that of a Debye spectrum with the same mean frequency, and can lie far from the usual one, which rests on the sound waves.", "The dispersion's lines are in the reciprocal axes of the conventional cell, and run from Γ up to the wave that doubles the primitive cell. A point with * is interpolated, which is least sure for the lowest branches, and can make a real mode imaginary. The moments make some equivalent directions unlike. Each line is only one of those, and its indices don't say which.", "Wavevectors q are in the reciprocal axes of the conventional cell. After ≡ comes the shortest equivalent one.", "The remaining notes are on the crystal's structure and ground state.", "r²SCAN puts the magnetic metals Cr, Fe and Co too low in energy beside many of their compounds, so one that has been made can seem unstable, most of all where that element is among its competing phases.", "r²SCAN can give a metal moments that are too large, or that the real one lacks, and can choose the wrong order."], "caution": "The crystal's structure or ground state is in some doubt; see the notes after the results.", "structure": {"cell": {"a": 3.831, "b": 10.148, "c": 13.158}, "sites": [["Zr", "4c", 0, 0.1327, 0.25], ["Zr", "8f", 0, 0.4227, 0.1157], ["Fe", "8f", 0, 0.2766, 0.5836], ["Si", "4c", 0, 0.8335, 0.25], ["Si", "8f", 0, 0.1099, 0.042]], "relaxed_in": "r²SCAN", "starting_structure": "a calculated one from the Materials Project"}, "values": {"has_imaginary_modes": false, "highest_frequency_cm-1": 408, "optical_frequencies_at_gamma_cm-1": [84, 96, 100, 104, 132, 140, 141, 153, 154, 158, 158, 159, 169, 171, 177, 182, 183, 191, 194, 197, 200, 206, 215, 215, 217, 222, 227, 295, 296, 311, 312, 330, 349, 350, 353, 354, 355, 362, 364, 370, 379, 403, 404, 408, 408], "frequencies_at_zone_boundary_cm-1": {"q = (0, 0, 1/2)": [48, 48, 53, 53, 86, 86, 125, 125, 130, 130, 147, 147, 156, 156, 175, 175, 179, 179, 182, 182, 194, 194, 198, 198, 208, 208, 216, 216, 224, 224, 295, 295, 311, 311, 339, 339, 351, 351, 354, 354, 364, 364, 375, 375, 404, 404, 408, 408], "q = (1, 0, 0) ≡ (0, 1, 0)": [95, 113, 124, 124, 130, 132, 138, 139, 141, 145, 148, 149, 154, 156, 162, 164, 172, 176, 179, 182, 191, 191, 199, 200, 203, 208, 213, 214, 216, 222, 283, 284, 298, 307, 341, 341, 347, 347, 354, 358, 359, 362, 373, 374, 401, 404, 405, 405], "q = (1/2, 1/2, 0)": [108, 117, 123, 134, 134, 138, 140, 151, 152, 155, 157, 161, 163, 163, 167, 168, 173, 177, 186, 188, 191, 193, 195, 198, 202, 206, 209, 216, 224, 224, 292, 292, 334, 335, 343, 344, 348, 349, 356, 357, 362, 364, 382, 384, 393, 396, 399, 400], "q = (1/2, 1/2, 1/2)": [110, 110, 132, 132, 134, 134, 148, 148, 152, 152, 158, 158, 164, 164, 167, 167, 174, 174, 186, 186, 192, 192, 196, 196, 204, 204, 212, 212, 225, 225, 292, 292, 333, 333, 342, 342, 349, 349, 358, 358, 363, 363, 383, 383, 394, 394, 400, 400], "q = (1, 0, 1/2) ≡ (0, 1, 1/2)": [112, 112, 122, 122, 126, 126, 137, 137, 142, 142, 148, 148, 153, 153, 166, 166, 172, 172, 184, 184, 193, 193, 194, 194, 207, 207, 213, 213, 219, 219, 284, 284, 302, 302, 341, 341, 347, 347, 356, 356, 361, 361, 374, 374, 402, 402, 405, 405]}, "dispersion_cm-1": {"(ζ, 0, 0)": {"ζ = 0": [0, 0, 0, 84, 96, 100, 104, 132, 140, 141, 153, 154, 158, 158, 159, 169, 171, 177, 182, 183, 191, 194, 197, 200, 206, 215, 215, 217, 221, 227, 295, 296, 311, 312, 330, 349, 350, 353, 354, 355, 362, 364, 370, 379, 403, 404, 408, 408], "ζ = 1/2*": [107, 116, 118, 128, 137, 142, 142, 149, 151, 154, 161, 161, 163, 165, 167, 170, 171, 176, 183, 186, 189, 195, 196, 202, 202, 205, 212, 216, 227, 228, 291, 294, 331, 333, 344, 345, 347, 349, 355, 357, 362, 364, 381, 383, 392, 395, 399, 401], "ζ = 1": [95, 113, 124, 124, 130, 132, 138, 139, 141, 145, 148, 149, 154, 156, 162, 164, 172, 176, 179, 182, 191, 191, 199, 200, 203, 208, 213, 214, 216, 222, 283, 284, 298, 307, 341, 341, 347, 347, 354, 358, 359, 362, 373, 374, 401, 404, 405, 405]}, "(0, ζ, 0)": {"ζ = 0": [0, 0, 0, 84, 96, 100, 104, 132, 140, 141, 153, 154, 158, 158, 159, 169, 171, 177, 182, 183, 191, 194, 197, 200, 206, 215, 215, 217, 221, 227, 295, 296, 311, 312, 330, 349, 350, 353, 354, 355, 362, 364, 370, 379, 403, 404, 408, 408], "ζ = 1/2*": [60, 74, 92, 103, 113, 114, 118, 136, 137, 145, 154, 156, 157, 159, 166, 170, 170, 174, 179, 180, 189, 192, 195, 199, 206, 212, 215, 216, 220, 223, 292, 297, 299, 308, 342, 346, 348, 349, 350, 351, 359, 364, 373, 379, 403, 403, 406, 407], "ζ = 1": [95, 113, 124, 124, 130, 132, 138, 139, 141, 145, 148, 149, 154, 156, 162, 164, 172, 176, 179, 182, 191, 191, 199, 200, 203, 208, 213, 214, 216, 222, 283, 284, 298, 307, 341, 341, 347, 347, 354, 358, 359, 362, 373, 374, 401, 404, 405, 405]}, "(0, 0, ζ)": {"ζ = 0": [0, 0, 0, 84, 96, 100, 104, 132, 140, 141, 153, 154, 158, 158, 159, 169, 171, 177, 182, 183, 191, 194, 197, 200, 206, 215, 215, 217, 221, 227, 295, 296, 311, 312, 330, 349, 350, 353, 354, 355, 362, 364, 370, 379, 403, 404, 408, 408], "ζ = 1/4*": [24, 27, 44, 70, 77, 114, 116, 122, 131, 140, 144, 152, 156, 158, 171, 174, 175, 178, 182, 183, 190, 195, 196, 199, 206, 212, 216, 217, 222, 226, 295, 296, 311, 311, 333, 346, 350, 352, 354, 354, 363, 364, 372, 378, 403, 404, 408, 408], "ζ = 1/2": [48, 48, 53, 53, 86, 86, 125, 125, 130, 130, 147, 147, 156, 156, 175, 175, 179, 179, 182, 182, 194, 194, 198, 198, 208, 208, 216, 216, 224, 224, 295, 295, 311, 311, 339, 339, 351, 351, 354, 354, 364, 364, 375, 375, 404, 404, 408, 408]}}, "density_of_states": {"bin_width_cm-1": 25, "percent_of_modes": [0, 0, 1, 3, 6, 10, 15, 15, 12, 1, 0, 4, 3, 8, 11, 4, 7]}, "mean_frequency_cm-1": 237, "mean_frequency_by_element_cm-1": {"Zr": 167, "Fe": 213, "Si": 323}, "debye_temperature_of_the_mean_frequency_K": 454, "widest_gap_cm-1": 52, "branch_groups": [{"branches": 30, "range_cm-1": [0, 231], "kinetic_energy_percent": {"Zr": 57, "Fe": 33}}, {"branches": 14, "range_cm-1": [283, 384], "kinetic_energy_percent": {"Si": 84}}, {"branches": 4, "range_cm-1": [391, 408], "kinetic_energy_percent": {"Si": 81, "Fe": 17}}], "zero_point_energy_meV_per_atom": 44.1, "vibrational_free_energy_meV_per_atom": {"50 K": 44, "100 K": 42, "200 K": 30, "298 K": 8, "600 K": -100, "1000 K": -301}, "vibrational_entropy_J_per_K_mol_atoms": {"50 K": 1.2, "100 K": 6.3, "200 K": 17.1, "298 K": 25.5, "600 K": 41.8, "1000 K": 54.3}, "isochoric_heat_capacity_J_per_K_mol_atoms": {"50 K": 3.6, "100 K": 11.4, "200 K": 19.4, "298 K": 22.1, "600 K": 24.2, "1000 K": 24.7}, "isochoric_specific_heat_at_298_K_J_per_g_K": 0.377, "mean_on_site_force_constant_N_per_m": {"Zr": 165, "Fe": 169, "Si": 183}, "rms_displacement_along_one_axis_at_298_K_Å": {"Zr": 0.064, "Fe": 0.068, "Si": 0.069}, "rms_displacement_along_one_axis_at_0_K_Å": {"Zr": 0.035, "Fe": 0.04, "Si": 0.046}, "rms_displacement_by_axis_at_298_K_Å": {"Zr": {"a": 0.066, "b": 0.066, "c": 0.06}, "Fe": {"a": 0.071, "b": 0.067, "c": 0.066}, "Si": {"a": 0.065, "b": 0.075, "c": 0.066}}}, "ground_state": {"method": "r²SCAN", "program": "dft", "energy_above_hull_meV_per_atom": 27, "magnetic_order": "antiferromagnetic", "kind_of_order_is_decided_in_this_method": false}, "notes_on_the_results": {"notes": ["The zone's boundary is listed only where a wave doubles the cell. The softest mode there has 56% of its kinetic energy on Zr, 26% on Fe and 18% on Si, and moves the atoms mostly along b.", "The forces are those of its calculated antiferromagnetic order at 0 K.", "The remaining notes are on the crystal's structure and ground state.", "The magnetic order is undecided, since the lowest states are too close to rank with confidence.", "In its magnetic order, a distortion shifts atoms by up to 0.02 Å, which is averaged out in the structure that is given."]}, "run_times": {"this_property": ["r²SCAN single point, 164 runs (spin-polarised): from 41 s (32 atoms, 96 k-points) to 13 min (64 atoms, 48 k-points) on 16 vCPUs, summing to 9.1 h.", "phonopy, phonon spectrum and thermal properties from given force constants (16 atoms): 2 s on 4 vCPUs (Intel Xeon).", "phonopy, phonon density of states from given force constants (16 atoms): 2 s on 4 vCPUs (AMD EPYC).", "phonopy, phonon dispersion from given force constants (16 atoms): 2 s on 4 vCPUs (AMD EPYC).", "Together these used 145 vCPU-hours."]}}